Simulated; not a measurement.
{"formula": "BaCu2Te2", "space_group": "Pnma", "property": "effective masses", "method": {"name": "r²SCAN+rVV10 without spin–orbit coupling or phonons, as the bare bands' conductivity masses, averaged over each edge's carriers at 300 K", "program": "The DFT code and BoltzTraP2 26.3.1", "known_error": "In our tests against HSE06 with spin–orbit coupling, r²SCAN's mean masses were 8% off for the electrons of 12 semiconductors and 13% off for the holes of nine, which were mostly too light."}, "notes": ["A carrier's mass is the harmonic mean over directions.", "The distance to the next band is the least at one k-point, among the states within 0.1 eV of the edge.", "Spin–orbit coupling on its heavy atoms can change the masses markedly.", "Coordinates of k are in the reciprocal axes of the conventional cell.", "The remaining notes are on the crystal's structure and ground state.", "r²SCAN+rVV10 puts Cu's and Ag's filled d levels too high, so such a compound's gap is typically 0.6 to 1.1 eV too narrow, and can close.", "With spin–orbit coupling a gap in r²SCAN+rVV10 is usually too narrow, so it needn't be nearer the real one than the gap without."], "caution": "The crystal's structure or ground state is in some doubt; see the notes after the results.", "values": {"electron_mass_mₑ": 0.53, "electron_masses_by_direction_mₑ": {"along b": 0.24, "along a": 0.86, "along c": 2.5}, "electron_density_of_states_mass_mₑ": 1.1, "effective_density_of_conduction_states_at_300_K_per_cm3": 3e+19, "conduction_bottom_at": "near k = (0, 0, 0.22)", "distance_to_the_next_conduction_band_eV": 0.0, "hole_mass_mₑ": 0.46, "hole_masses_by_direction_mₑ": {"along b": 0.22, "along c": 1.0, "along a": 1.1}, "hole_density_of_states_mass_mₑ": 0.58, "effective_density_of_valence_states_at_300_K_per_cm3": 1.1e+19, "valence_top_at": "Γ", "distance_to_the_next_valence_band_eV": 0.16}, "structure": {"cell": {"a": 10.025, "b": 4.42, "c": 11.434}, "sites": [["Ba", "4c", 0.242, 0.25, 0.1772], ["Cu", "4c", 0.0542, 0.25, 0.887], ["Cu", "4c", 0.0749, 0.25, 0.4558], ["Te", "4c", 0.3401, 0.25, 0.4613], ["Te", "4c", 0.4765, 0.25, 0.8307]], "relaxed_in": "r²SCAN+rVV10", "starting_structure": "a calculated one from the Materials Project"}, "ground_state": {"method": "r²SCAN+rVV10", "program": "dft", "energy_above_hull_meV_per_atom": 16, "magnetic_order": "none"}, "notes_on_the_results": {"notes": ["The conduction band comes within 0.02 eV of its bottom at Γ too.", "The remaining notes are on the crystal's structure and ground state.", "Learned potentials relaxed some other structures of this formula and put them higher, and DFT didn't calculate them, so one may still be lower.", "The ground state's band edges weren't searched for again with spin–orbit coupling, so its gap with that may be too wide."]}, "run_times": {"this_property": ["r²SCAN+rVV10 single point with band energies, 7 runs (20 atoms, 63 k-points): from 14 s (bands at 1 k-point) to 64 s (bands at 320 k-points) on 16 vCPUs (AMD EPYC), summing to 4.3 min.", "BoltzTraP2, band interpolation and Boltzmann transport (20 atoms, 8 bands, 533 irreducible k-points): 9 s on 4 vCPUs (AMD EPYC).", "Together these used 70 vCPU-minutes."]}}